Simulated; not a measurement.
{"formula": "C20H22Br2I2N8O4S2", "space_group": "P-1", "property": "refractive index and optical absorption", "method": {"name": "r²SCAN+rVV10 by independent particles, moved to HSE06's gap, without excitons, local fields, phonons or spin–orbit coupling", "program": "dft", "known_error": "In our tests on three crystals of molecules or rare-gas atoms the refractive index was 6 to 9% too high, partly because their relaxed cells are denser than the measured ones."}, "notes": ["Local fields, which are strong in a molecule or a molecular ion, would lower the index most along its bonds, and can halve the birefringence, though they hardly changed a carbonate's. If p, d or f levels of I form a band edge, spin–orbit coupling mixes them, which can brighten a weak or forbidden transition, though not one that parity forbids, and can shrink the spread between polarisations.", "The onsets rest on HSE06's gap, which is too narrow in such crystals, and leave out excitons, which lower a real edge and so take back much of that error, or reverse it. In our two tests, that gap lay 0.3 and 0.4 eV above the measured edge of absorption.", "Coordinates of k are in the reciprocal axes of the conventional cell.", "The remaining notes are on the crystal's structure and ground state.", "In a crystal of molecules, the gap in r²SCAN+rVV10 was typically 35 to 45% narrower than by G₀W₀ in our tests.", "With spin–orbit coupling a gap in r²SCAN+rVV10 is usually too narrow, so it needn't be nearer the real one than the gap without."], "caution": "Some of these results are doubtful; see the notes after them.", "structure": {"cell": {"a": 5.666, "b": 11.58, "c": 12.349, "alpha": 117.3, "beta": 92.01, "gamma": 104.48}, "sites": [["C", "2i", 0.0088, 0.2851, 0.019], ["C", "2i", 0.0133, 0.7466, 0.105], ["C", "2i", 0.173, 0.6965, 0.1443], ["C", "2i", 0.2299, 0.263, 0.3392], ["C", "2i", 0.2649, 0.5913, 0.9415], ["C", "2i", 0.2705, 0.593, 0.6163], ["C", "2i", 0.3023, 0.3575, 0.2979], ["C", "2i", 0.3433, 0.684, 0.5716], ["C", "2i", 0.4079, 0.2446, 0.4043], ["C", "2i", 0.448, 0.5724, 0.6804], ["H", "2i", 0.0881, 0.1917, 0.8322], ["H", "2i", 0.0369, 0.2054, 0.3219], ["H", "2i", 0.1295, 0.2458, 0.0543], ["H", "2i", 0.0783, 0.5359, 0.6006], ["H", "2i", 0.1471, 0.0978, 0.4265], ["H", "2i", 0.1646, 0.3789, 0.2525], ["H", "2i", 0.2071, 0.711, 0.237], ["H", "2i", 0.21, 0.6983, 0.5173], ["H", "2i", 0.3789, 0.2024, 0.548], ["H", "2i", 0.411, 0.5785, 0.0901], ["H", "2i", 0.4355, 0.0795, 0.4214], ["O", "2i", 0.1, 0.3692, 0.6664], ["O", "2i", 0.4679, 0.632, 0.309], ["N", "2i", 0.11, 0.6388, 0.9002], ["N", "2i", 0.2949, 0.6208, 0.063], ["N", "2i", 0.335, 0.1496, 0.4522], ["N", "2i", 0.3997, 0.5145, 0.8732], ["S", "2i", 0.3548, 0.4452, 0.7251], ["I", "2i", 0.4128, 0.0036, 0.8955], ["Br", "2i", 0.2705, 0.0226, 0.6487]], "relaxed_in": "r²SCAN+rVV10", "starting_structure": "a measured one from the Crystallography Open Database"}, "values": {"refractive_index_at_long_wavelengths": 1.9, "electronic_permittivity": 3.63, "refractive_index_at_589_nm": 1.99, "refractive_index_at_589_nm_by_polarisation": {"at 42° from b": 1.75, "at 24° from a": 1.88, "at 21° from c": 2.33}, "birefringence_at_long_wavelengths": 0.428, "birefringence_at_589_nm": 0.575, "abbe_number": 12, "onset_of_direct_absorption_at_1_per_μm_eV": 3.19, "onset_above_band_gap_eV": 0.03, "onset_of_direct_absorption_at_10_per_μm_eV": 3.54, "direct_absorption_at_589_nm_per_μm": 0, "efficiency_of_an_ideal_solar_cell_0.5_μm_thick_by_direct_absorption_percent": 2.4}, "ground_state": {"method": "r²SCAN+rVV10", "program": "dft", "energy_above_hull_meV_per_atom": 239, "magnetic_order": "none"}, "notes_on_the_results": {"notes": ["Every transition is moved up by 0.70 eV, which makes the least direct gap 3.19 eV, as in HSE06. The band gap in HSE06 is 3.16 eV, and without phonons nothing is absorbed between the two.", "The transition across r²SCAN+rVV10's least direct gap, at the zone-boundary point k = (0.5, 0, 0), is weak: its Kane energy 2|p|²/m is 0.37 eV, as a mean over polarisations. The first transition at that point whose mean Kane energy is 1 eV or more lies 0.50 eV higher.", "Some polarisation reaches 1 per μm at 3.19 eV, and at 4.03 eV all of them do, a spread of 0.84 eV. The first polarisation lies at 21° from c and the last at 47° from a, 89° apart. In between, the strongest absorption falls back to 0.48 per μm, at 3.46 eV.", "Up to 10 eV, the mean ε₂, smoothed by 0.1 eV, has peaks of 5.4 at 3.7 eV, 1.4 at 4.6 eV and 4.3 at 5.5 eV.", "The mean indices, the absorption, its onsets and the efficiency are from n and k averaged over the three principal polarisations, whose permittivities are the eigenvalues of the complex tensor. The electronic permittivity is the mean of those eigenvalues in the static limit, and so needn't be the mean index squared.", "Sunlight (AM1.5G) offers 1.2 mA/cm² above the band gap of 3.16 eV, of which a film 500 nm thick on a mirror, with no reflection at its front, absorbs 0.9. With only the radiative loss of a perfect absorber with that gap, a film's efficiency would be 2.4%.", "Spin–orbit coupling, which is left out, narrows the least direct gap by 0.22 eV, and may move the onsets by as much."]}, "run_times": {"this_property": ["HSE06 single point with band energies (60 atoms, 16 k-points, bands at 5 k-points): 30 s on 32 vCPUs (AMD EPYC).", "r²SCAN+rVV10 single point with independent-particle optics (60 atoms, 36 k-points, 18-point k-mesh for the optics, 270 bands, k·p interpolation between the k-points): 87 s on 16 vCPUs (Intel Xeon).", "r²SCAN+rVV10 single point with independent-particle optics (60 atoms, 36 k-points, 1 k-point for the optics, 80 empty bands): 50 s on 16 vCPUs (Intel Xeon).", "Together these used 53 vCPU-minutes."]}}